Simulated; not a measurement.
{"material": "amorphous Si₁₈Ga₁₆As₆Te₆₀", "family": "selector and phase-change alloys", "design": {"base": "Te", "second": "As", "second_percent": 6, "third": "Ga", "third_percent": 16, "fourth": "Si", "fourth_percent": 18}, "nominal_atomic_percent": {"As": 6.0, "Ga": 16.0, "Si": 18.0, "Te": 60.0}, "method": "One cell of this glass, which learned potentials quenched from the melt and DFT then relaxed. One cell's values scatter about the glass's. The melts were cooled under a load, which was chosen to bring six trial glasses near their measured densities. So fast a quench leaves more disorder than a real glass has, and the composition may really crystallise or unmix. VASP then calculated the cells in r²SCAN+rVV10 at one k-point, without spin. A cell counts as relaxed if no force is over 0.15 eV/Å. A learned potential proposes how the ions follow a strain or a field, and directions in which it slides are pinned. That can leave one cell's modulus a fifth too high. The moduli are Voigt's averages, an upper bound. Neighbours are counted within 0.4 Å of the sum of their covalent radii but not across four-membered rings, and their means are over the atoms. The mean bond length averages each kind of bond's median. The formation energy is from the elements' crystals and molecules, whose runs had their own cutoff and k-meshes, with no correction. The electrons' responses are plain r²SCAN's. The spectrum is of independent electrons on a finer mesh, with the empty bands raised by HSE06's shift. Tauc's line is fitted where α is 100,000 to 400,000 per cm. The index is at 1550 nm, from that spectrum alone. The index leaves out the defects' absorption, below the Tauc gap or under 0.25 eV in r²SCAN. A nearly gapless cell's index can be a fifth from the others'.", "check_against_measurements": {"summary": "Against measurements on chalcogenide films and glasses, this method's mean error, and its root-mean-square error in a change, were: density 3% low and 4% (32 cases, and 1 with no value); Young's modulus 14% low and 20% (32 cases); index 7% high and 11% (18 cases); dielectric constant κ 4% high and 24% (8 cases, and 2 with no value); Tauc gap 22% low and 29% (27 cases). Over amorphous materials of all sorts, they were 1% high and 2% for 50 bond lengths, and 1% high and 13% for 53 coordination numbers. Between like materials the Tauc gap did no better than predicting no change. There were too few cases to judge dielectric constant κ. No formation energy or thermal conductivity was compared.", "properties": {"density": {"bar": "met", "least_change_taken_as_resolved": "10%"}, "Young's modulus": {"bar": "missed, with an error in a change of 20%, against a bar of 13% and 44% for predicting no change", "least_change_taken_as_resolved": "22%"}, "refractive index": {"bar": "missed, with an error in a change of 11%, against a bar of 3.5% and 22% for predicting no change", "least_change_taken_as_resolved": "13%"}, "mean bond length": {"bar": "missed, with an error in a change of 2.7% among films, against a bar of 2% and 22% for predicting no change", "least_change_taken_as_resolved": "4%"}, "mean coordination number": {"bar": "missed, with an error in a change of 13% (15% among films), against a bar of 10% and 69% for predicting no change", "least_change_taken_as_resolved": "17%"}}, "failed": {"Tauc gap, between like materials": "an error in a change of 29%, against a bar of 9% and 24% for predicting no change"}}, "atoms_in_the_cell": {"As": 6, "Ga": 16, "Si": 18, "Te": 60}, "density_g_per_cm3": 4.843, "youngs_modulus_gpa": 22.696, "mean_coordination": 2.9, "mean_bond_length_angstrom": 2.59, "formation_energy_ev_per_atom": -0.096, "bulk_modulus_gpa": 15.646, "shear_modulus_gpa": 9.019, "failures": [], "structure_from_the_learned_potential": {"cubic_cell_side_angstrom": 14.902, "positions_angstrom": {"As": [[14.75, 10.496, 10.922], [8.345, 8.625, 13.587], [5.663, 5.663, 14.239], [8.902, 0.164, 0.479], [7.897, 3.814, 2.272], [5.392, 13.314, 1.408]], "Ga": [[7.502, 14.191, 10.778], [2.136, 3.855, 0.839], [0.114, 5.095, 6.951], [10.83, 9.725, 8.026], [12.771, 12.054, 1.261], [1.868, 1.481, 12.687], [0.287, 9.444, 1.922], [0.483, 3.242, 10.523], [8.683, 2.351, 8.122], [12.544, 10.17, 4.105], [13.439, 1.355, 1.792], [0.551, 2.294, 4.298], [1.826, 12.962, 7.965], [2.107, 5.741, 4.318], [14.484, 4.994, 13.375], [14.245, 6.437, 9.823]], "Si": [[4.344, 10.548, 6.832], [4.008, 7.239, 1.851], [14.367, 11.084, 13.268], [5.103, 11.849, 8.684], [7.286, 7.18, 0.304], [6.934, 0.969, 14.312], [3.933, 10.95, 10.573], [8.441, 4.142, 4.605], [9.577, 2.077, 1.834], [6.431, 8.812, 12.141], [4.995, 7.694, 9.198], [6.236, 6.475, 12.085], [14.518, 13.461, 13.365], [13.056, 12.042, 10.079], [8.6, 2.235, 11.276], [9.891, 6.719, 5.879], [7.682, 13.716, 2.038], [13.01, 12.747, 7.796]], "Te": [[3.531, 7.245, 14.311], [4.153, 14.067, 7.947], [5.839, 14.223, 12.78], [12.55, 7.803, 11.24], [5.176, 5.332, 10.092], [2.337, 1.556, 10.113], [1.898, 10.853, 6.477], [7.515, 14.835, 4.287], [3.485, 3.273, 13.625], [1.215, 1.578, 1.854], [7.015, 9.089, 9.69], [7.463, 6.312, 5.408], [12.685, 14.364, 0.03], [1.379, 9.949, 14.487], [2.756, 4.675, 6.752], [0.354, 7.529, 7.694], [1.936, 14.129, 14.0], [5.736, 11.186, 4.815], [8.916, 10.394, 6.353], [13.524, 3.989, 8.793], [7.788, 3.202, 13.462], [11.064, 1.315, 7.939], [14.228, 2.405, 12.802], [4.93, 1.002, 0.993], [6.164, 8.488, 2.169], [1.784, 12.405, 10.645], [12.058, 5.854, 13.11], [13.527, 14.282, 11.167], [2.931, 8.681, 10.255], [4.717, 8.04, 6.704], [9.236, 5.89, 1.349], [2.375, 8.332, 3.486], [10.995, 12.243, 3.203], [9.681, 4.058, 9.928], [4.419, 13.434, 3.884], [10.879, 4.528, 5.111], [14.738, 14.484, 7.382], [10.796, 10.968, 10.352], [3.99, 4.773, 2.705], [0.22, 5.571, 0.881], [10.807, 7.13, 8.161], [7.55, 12.486, 8.816], [14.538, 4.814, 4.354], [9.833, 0.08, 11.575], [11.711, 3.211, 1.042], [5.054, 10.809, 12.852], [1.279, 5.633, 11.458], [8.771, 6.496, 12.006], [2.757, 2.11, 5.712], [10.758, 13.61, 7.052], [8.698, 11.376, 1.897], [13.139, 8.069, 2.706], [7.053, 2.705, 6.168], [13.357, 0.737, 4.331], [12.143, 10.45, 14.199], [14.713, 11.802, 3.044], [10.105, 0.997, 4.054], [13.147, 10.405, 6.762], [10.043, 8.808, 4.401], [6.654, 1.618, 9.751]]}}, "structure_relaxed_by_dft": {"cubic_cell_side_angstrom": 14.94, "positions_angstrom": {"As": [[14.748, 10.414, 10.946], [8.376, 8.638, 13.631], [5.683, 5.667, 14.287], [9.027, 0.133, 0.535], [8.002, 3.82, 2.202], [5.341, 13.701, 1.648]], "Ga": [[7.408, 14.253, 10.992], [2.188, 3.938, 0.754], [0.079, 5.052, 6.909], [10.732, 9.827, 8.017], [12.75, 12.101, 1.238], [1.773, 1.48, 12.716], [0.181, 9.343, 1.887], [0.423, 3.245, 10.5], [8.623, 2.192, 8.185], [12.552, 10.224, 4.063], [13.574, 1.342, 1.714], [0.613, 2.259, 4.218], [1.877, 13.012, 8.063], [2.094, 5.715, 4.325], [14.542, 5.043, 13.322], [14.387, 6.489, 9.744]], "Si": [[4.413, 10.615, 6.828], [3.979, 7.245, 1.847], [14.347, 11.033, 13.274], [5.181, 11.905, 8.681], [7.306, 7.189, 0.315], [7.089, 1.063, 14.469], [3.966, 11.02, 10.541], [8.531, 4.004, 4.537], [9.707, 2.097, 1.804], [6.441, 8.871, 12.197], [5.047, 7.766, 9.187], [6.227, 6.518, 12.113], [14.532, 13.407, 13.35], [13.107, 11.99, 10.074], [8.57, 2.285, 11.349], [9.706, 6.736, 6.013], [7.708, 13.8, 2.077], [13.093, 12.697, 7.78]], "Te": [[3.551, 7.263, 14.335], [4.227, 14.135, 7.932], [5.774, 14.384, 13.053], [12.694, 7.984, 11.093], [5.211, 5.391, 10.072], [2.252, 1.514, 10.12], [1.947, 10.907, 6.568], [7.855, 14.74, 4.513], [3.466, 3.26, 13.557], [1.314, 1.634, 1.768], [7.067, 9.135, 9.739], [7.295, 5.922, 5.661], [12.738, 14.398, 14.909], [1.294, 9.845, 14.496], [2.742, 4.613, 6.755], [0.445, 7.505, 7.554], [1.881, 14.126, 14.007], [5.563, 11.227, 4.636], [8.783, 10.449, 6.388], [13.486, 4.054, 8.795], [7.88, 3.307, 13.551], [11.003, 1.163, 8.078], [14.164, 2.462, 12.776], [5.413, 1.376, 1.452], [6.155, 8.45, 2.22], [1.83, 12.451, 10.703], [12.194, 6.128, 13.068], [13.585, 14.238, 11.137], [2.998, 8.714, 10.287], [4.832, 8.101, 6.681], [9.294, 5.97, 1.392], [2.323, 8.303, 3.481], [10.928, 12.224, 3.157], [9.614, 4.038, 9.874], [4.708, 13.835, 4.288], [10.861, 4.619, 5.237], [14.804, 14.461, 7.351], [10.766, 11.109, 10.333], [3.984, 4.771, 2.704], [0.243, 5.625, 0.795], [10.702, 7.212, 8.244], [7.588, 12.593, 8.967], [14.569, 4.722, 4.306], [9.771, 0.117, 11.766], [11.842, 3.247, 1.049], [5.084, 10.923, 12.818], [1.326, 5.615, 11.403], [8.774, 6.531, 12.059], [2.789, 2.057, 5.688], [10.848, 13.548, 7.003], [8.596, 11.403, 1.855], [13.048, 8.053, 2.769], [7.103, 2.462, 6.009], [13.556, 0.554, 4.21], [12.106, 10.479, 14.239], [14.715, 11.744, 2.987], [10.327, 1.079, 4.04], [13.083, 10.358, 6.708], [9.793, 8.751, 4.461], [6.589, 1.61, 9.863]]}}, "run_times": ["melt and quench on a learned NEP in LAMMPS, and an anneal on PET-MAD-S 1.6, 6 runs (100 atoms): 641 to 803 s each on 4 vCPUs (AMD EPYC, Intel Xeon).", "r²SCAN+rVV10 relaxation in VASP, 6 runs (100 atoms): 386 to 3,165 s each on 16 vCPUs (AMD EPYC, Intel Xeon).", "a step, with no result, 4 runs: 77 to 140 s each on 16 vCPUs (Intel Xeon).", "r²SCAN+rVV10 elastic constants in VASP, 6 runs (100 atoms): 961 to 1,371 s each on 16 vCPUs (AMD EPYC, Intel Xeon).", "HSE06 levels in VASP, 4 runs (100 atoms): 266 to 1,608 s each on 16 vCPUs (AMD EPYC, Intel Xeon).", "r²SCAN optical spectrum in VASP, 4 runs (100 atoms): 935 to 1,076 s each on 16 vCPUs (AMD EPYC, Intel Xeon)."]}